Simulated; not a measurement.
{"formula": "Sc2O2(SeO3)", "space_group": "P2_1/c", "property": "band gap", "method": {"name": "HSE06, without phonons or spin–orbit coupling, but for the values that name the coupling", "program": "dft"}, "notes": ["Coordinates of k are in the reciprocal axes of the conventional cell."], "structure": {"cell": {"a": 7.9, "b": 5.277, "c": 11.22, "beta": 113.14}, "sites": [["Sc", "4e", 0.0191, 0.0453, 0.1503], ["Sc", "4e", 0.1984, 0.0199, 0.4989], ["Se", "4e", 0.4047, 0.109, 0.8346], ["O", "4e", 0.0365, 0.7498, 0.5323], ["O", "4e", 0.1118, 0.6386, 0.8209], ["O", "4e", 0.2584, 0.1394, 0.9145], ["O", "4e", 0.2672, 0.2341, 0.6867], ["O", "4e", 0.4531, 0.6473, 0.1008]], "relaxed_in": "r²SCAN", "starting_structure": "a calculated one from the Materials Cloud three-dimensional crystals database, as copied in the data set Massive Atomic Diversity"}, "values": {"band_gap_eV": 5.82, "gap_type": "indirect", "valence_top_at": "zone-boundary point k = (0.5, 0, 0)", "conduction_bottom_at": "Γ", "least_direct_gap_eV": 5.89, "least_direct_gap_at": "Γ", "band_gap_with_spin_orbit_eV": 5.81}, "ground_state": {"method": "r²SCAN", "program": "dft", "energy_above_hull_meV_per_atom": 0, "band_gap_eV": 4.69, "magnetic_order": "none"}, "notes_on_the_results": {"notes": ["The gap with spin–orbit coupling is HSE06's, less the 0.01 eV that the coupling takes from the gap in r²SCAN on this structure."], "on_the_method": {"known_error": "In our tests on crystals other than halides to which it gave 4 to 6 eV, HSE06 missed 14 measured band gaps by 0.4 eV on average, nearly always too narrow, and 28 edges of absorption by as much, either way."}}, "run_times": {"this_property": ["HSE06 single point with band energies (32 atoms, 12 k-points, bands at 1 k-point): 22 s on 16 vCPUs (AMD EPYC).", "r²SCAN+SOC single point with band energies (32 atoms, 24 k-points, with a search for the band edges over many further k-points): 25 s on 16 vCPUs (AMD EPYC).", "Together these used 13 vCPU-minutes.", "Of these, the runs added for a study of the band edges with spin–orbit coupling (methods run: r²SCAN+SOC) used 6.7 vCPU-minutes.", "A calculation may also rest on runs that weren't added for it."]}}